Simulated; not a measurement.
{"formula": "TlS", "space_group": "R-3m", "property": "orbital make-up of the electronic states", "method": {"name": "r²SCAN+rVV10, with Löwdin's projections of the states", "program": "our DFT code", "known_error": "In our tests on 61 crystals, our DFT code and VASP agreed within 0.05 eV on a centre and 1 point on a share nine times in ten, but another choice of orbitals often changes a share by 10 to 60% of itself, and typically moves a centre by 0.1 eV, or by 0.3 for an early metal's d and 0.7 for a metal's p."}, "notes": ["Our DFT code projects the states on free atoms' orbitals, made orthogonal by Löwdin's method, and our own script averages over energy, so counts and shares are approximate.", "A shell's centre is the mean energy of the middle 80% of its filled states, over all its element's atoms, and its marks are the means around their 10% and 90% points. Its count includes its share of the bonds, so a formally empty shell has one too.", "Energies are from the Fermi level, and states are counted down to −17 eV. A shell may have gaps between its marks, so its centre is a mean and needn't be a level. Weight in a distant band can pull a mark far out, and the centre too.", "Densities of states are of both spins, and are converged to about 5%, except beside narrow peaks and in dips. Those at the Fermi level are averaged over about 0.1 eV, so beside a steep edge they take in its tail.", "The rest of the states lies in shells that aren't named, such as most elements' outer s, or in no orbital, as between the atoms.", "These states are calculated without spin–orbit coupling, which would split Tl 6p."], "structure": {"cell": {"a": 3.974, "c": 21.677}, "sites": [["Tl", "3a", 0, 0, 0], ["Tl", "3b", 0, 0, 0.5], ["S", "6c", 0, 0, 0.2359]], "relaxed_in": "r²SCAN+rVV10", "starting_structure": "a calculated one from the Materials Project"}, "values": {"filled_shells": {"Tl 6s": {"electrons_per_atom": 1.5, "centre_eV": -5.43, "lower_mark_eV": -8.2, "upper_mark_eV": -1.4}, "Tl 6p": {"electrons_per_atom": 1.2, "centre_eV": null, "lower_mark_eV": null, "upper_mark_eV": -1.8}, "S 3p": {"electrons_per_atom": 4.5, "centre_eV": -2.74, "lower_mark_eV": -6.1, "upper_mark_eV": -1.0}}, "states_at_the_fermi_level_per_eV_per_atom": 0.066, "mean_states_per_eV_per_atom_in_ranges_from_the_fermi_level": {"−1.5 to 0 eV": 0.42, "−0.3 to 0 eV": 0.085, "0 to 0.3 eV": 0.045, "0 to 1.5 eV": 0.32}, "shares_at_the_fermi_level_percent": {"S 3p": 58, "Tl 6s": 28, "Tl 6p": 11, "the rest": 4}, "states_at_the_fermi_level_per_eV_per_atom_of_its_element": {"Tl 6s": 0.037, "Tl 6p": 0.014, "S 3p": 0.075}}, "ground_state": {"method": "r²SCAN+rVV10", "program": "our DFT code", "energy_above_hull_meV_per_atom": 3, "magnetic_order": "none"}, "notes_on_the_results": {"notes": ["Part of Tl 6p lies far down, among the s bands, which pull its lower mark down to −13.4 eV, and can pull its centre too, which comes out at −5.78 eV, so neither is given as a value.", "Within 1.5 eV of the Fermi level the density of states, per eV and atom and averaged over about 0.1 eV, is highest (0.98) at the lower end of that range. Within 1.5 eV of the Fermi level it is lowest (0.041) at +0.15 eV."]}, "run_times": {"this_property": ["Our DFT code, r²SCAN+rVV10 single point with density of states (4 atoms, 11×11×11 k-mesh, 19×19×19 k-mesh for the density of states): 13 s on 16 vCPUs (AMD EPYC)."]}}